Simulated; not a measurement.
{"formula": "KTlBa2I6", "space_group": "R3", "property": "relaxed structure and formation energy", "method": {"name": "r²SCAN+rVV10", "program": "our DFT code"}, "notes": ["A learned potential took the relaxation's first steps, and DFT finished it. No distortion of lower symmetry was looked for, except any that an order of spins or orbitals brings, so the crystal may be unstable against one.", "The values with spin–orbit coupling rest on a further run, with no atom moved. All the others leave it out. In our tests on six compounds, our DFT code and VASP differed by 0.01 eV per atom on average in the coupling's effect on the formation energy.", "The hull is built from a list of measured and predicted phases of these elements, in the same method. Most of those were relaxed by a learned potential and then loosely by DFT, which in a few left the potential's cell as it was.", "Without spin–orbit coupling, which lowers free atoms of Tl, Pb, Bi and Po, the cohesive energy is too high.", "A label such as Ba1 counts that element's sites, in the structure's order.", "Our list of phases has no other structure of this formula, so none was compared.", "Without spin–orbit coupling, the gap in r²SCAN+rVV10 of a halide of Tl or Pb is typically about 10% too narrow.", "With spin–orbit coupling a gap in r²SCAN+rVV10 is usually too narrow, so it needn't be nearer the real one than the gap without."], "values": {"formation_energy_eV_per_atom": -1.661, "energy_above_hull_meV_per_atom": 80, "cohesive_energy_eV_per_atom": 3.31, "band_gap_eV": 4.2, "gap_is_direct": false, "least_direct_gap_eV": 4.22, "density_g_per_cm3": 4.2, "volume_Å3_per_atom": 50.61, "magnetic_order": "none", "formation_energy_with_spin_orbit_eV_per_atom": -1.63, "band_gap_with_spin_orbit_eV": 3.76, "least_direct_gap_with_spin_orbit_eV": 3.79, "dimensions_of_bonding": 3, "is_polar": true, "nearest_neighbours_Å": {"Ba–I": 3.41, "K–I": 3.44, "Tl–I": 3.46}, "neighbours": {"K": "6 I (3 at 3.44 and 3 at 3.54 Å) [KI₆ octahedron, angles 80 to 105°]", "Tl": "6 I (3 at 3.46 and 3 at 3.52 Å) [TlI₆ octahedron, angles 80 to 105°]", "Ba1": "6 I (3 at 3.41 and 3 at 3.47 Å) [BaI₆ octahedron, angles 82 to 102°]", "Ba2": "6 I (3 at 3.41 and 3 at 3.46 Å) [BaI₆ octahedron, angles 82 to 103°]", "I1": "2 Ba at 3.41 and 3.46 Å, 1 Tl at 3.46 Å and 1 K at 3.54 Å", "I2": "2 Ba at 3.41 and 3.47 Å, 1 K at 3.44 Å and 1 Tl at 3.52 Å"}, "lowest_mixture_of_other_formulas": [{"formula": "BaI2", "space_group": "Pnma", "share_of_atoms": 0.6, "formation_energy_eV_per_atom": -2.096, "structure_is_from": "the Materials Project"}, {"formula": "KI", "space_group": "Fm-3m", "share_of_atoms": 0.2, "formation_energy_eV_per_atom": -1.693, "structure_is_from": "the Materials Project"}, {"formula": "TlI", "space_group": "Cmcm", "share_of_atoms": 0.2, "formation_energy_eV_per_atom": -0.724, "structure_is_from": "the Materials Project"}], "energy_above_that_mixture_meV_per_atom": 80}, "structure": {"cell": {"a": 8.823, "c": 22.52}, "sites": [["K", "3a", 0, 0, 0], ["Tl", "3a", 0, 0, 0.4993], ["Ba", "3a", 0, 0, 0.2944], ["Ba", "3a", 0, 0, 0.7939], ["I", "9b", 0.0091, 0.3015, 0.8942], ["I", "9b", 0.0057, 0.7059, 0.3952]], "relaxed_in": "r²SCAN+rVV10", "before_relaxation": {"source": "a calculated one from the Alexandria database", "space_group": "R3", "cell": {"a": 8.919, "c": 23.483}, "sites": [["K", "3a", 0, 0, 0], ["Tl", "3a", 0, 0, 0.4972], ["Ba", "3a", 0, 0, 0.2966], ["Ba", "3a", 0, 0, 0.7975], ["I", "9b", 0.0139, 0.305, 0.8943], ["I", "9b", 0.0149, 0.7106, 0.3945]]}}, "notes_on_the_results": {"notes": ["Through its 6 I, Tl shares a face with 1 Ba, edges with 3 Ba, and corners with 3 Ba. Through its 6 I, Ba1 shares a face with 1 Tl, and corners with 3 Tl and 6 Ba (Ba–I–Ba 134 to 135°). Through its 6 I, Ba2 shares edges with 3 Tl, and corners with 6 Ba (Ba–I–Ba 134 to 135°). That count leaves out K.", "The formation energy is relative to bcc K, hcp Tl, bcc Ba and solid I₂.", "No moments survive from a start with parallel spins.", "The band gap is indirect, from a point near k = (0, 0, 0.9) to the zone-boundary point k = (0, 0, 1.5). At their nearest, the two edges' k-points lie 0.17 Å⁻¹ apart. The least direct gap lies at the zone-boundary point k = (0, 0, 1.5). Here k is in the reciprocal axes of the conventional cell."], "on_the_method": {"known_error": "On compounds with a large volume per atom in our tests, it missed measured formation enthalpies by 0.06 eV per atom and volumes by 1.7% on average. Its competing phases and elements may have used any of our builds. Put on one zero, their energies agreed within 0.13 meV per atom in nine of ten, but about one magnetic run in fifty ended in another state."}}, "run_times": {"relaxation_and_ground_state": ["The learned potential PET-MAD, first guess at the structure, which DFT may not use (10 atoms): 10 s on 4 vCPUs (Intel Xeon).", "Our DFT code, r²SCAN+rVV10 single point, 2 runs (10 atoms): 6 s (16 k-points) and 23 s (25 k-points, spin-polarised) on 4 vCPUs.", "Our DFT code, r²SCAN+rVV10 relaxation, 2 runs (10 atoms): 11 s (25 k-points, 6 steps) and 13 s (98 k-points, 2 steps) on 16 vCPUs (Intel Xeon).", "Our DFT code, r²SCAN+rVV10 single point with band energies (10 atoms, 25 k-points, bands at 44 k-points): 12 s on 16 vCPUs (Intel Xeon).", "Our DFT code, r²SCAN+rVV10 single point with band energies, 2 runs (10 atoms, 25 k-points): 21 s (bands at 7 k-points) and 43 s (bands at 12 k-points) on 4 vCPUs (Intel Xeon).", "Our DFT code, r²SCAN+rVV10+SOC single point with band energies, 2 runs (10 atoms, 16 k-points): 22 s (bands at 11 k-points) and 22 s (with a search for the band edges over many further k-points) on 16 vCPUs (Intel Xeon).", "Together these used 28 vCPU-minutes."]}}